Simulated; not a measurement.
{"formula": "VO2", "space_group": "Imm2", "property": "magnetic ground state among collinear orders", "method": {"name": "r²SCAN+U (U = 1 eV on V)", "program": "dft", "known_error": "On oxides and halides with a U in our tests, it told rightly whether a magnet has a net moment or is an antiferromagnet in 158 of 184, missed measured ordered moments by 0.3 μB on average, and gave an order to 10 of 11 that really have none. Its competing phases and elements may have used one too. Put on one zero, their energies agreed within 0.13 meV per atom in nine of ten, but about one magnetic run in fifty ended in another state."}, "notes": ["The moments are spins alone, and a site's is that within a sphere whose radius is about 0.4 of its atom's shortest bond.", "A label such as V3 counts that element's sites, in the structure's order.", "A U can give moments to a compound with one d electron that really has none, as it does the metal SrVO₃, and VO₂, whose ions really pair.", "With a U, an order of the d orbitals can distort a crystal far more than it really does."], "caution": "Some of these results are doubtful; see the notes after them.", "values": {"magnetic_order": "antiferromagnetic", "kind_of_order_is_decided_in_this_method": true, "net_moment_μB_per_formula_unit": 0.0, "site_moments_μB": {"V3": [0.77, -0.77], "V2": [0.47, -0.47], "V1": [1.17, -1.17], "O4": [0.14, -0.14], "O5": [0.16, -0.16]}, "list_of_orders_from_another_structure_or_filling": [{"order": "the ground state's order (spins opposed in half of the V–V pairs at 3.09 Å, half at 3.46 Å, none at 3.51 Å and all at 3.77 Å)", "energy_meV_per_magnetic_atom": -9.1}, {"order": "parallel spins", "energy_meV_per_magnetic_atom": 0}, {"order": "spins opposed in all of the V–V pairs at 3.09 Å, none at 3.46 Å, none at 3.51 Å and none at 3.77 Å", "energy_meV_per_magnetic_atom": 5.5}, {"order": "spins opposed in half of the V–V pairs at 3.09 Å, all at 3.46 Å, none at 3.51 Å and none at 3.77 Å", "energy_meV_per_magnetic_atom": 5.8}, {"order": "spins opposed in half of the V–V pairs at 3.09 Å, half at 3.46 Å, all at 3.51 Å and all at 3.77 Å (0.6 μB on V)", "energy_meV_per_magnetic_atom": 288}]}, "structure": {"cell": {"a": 3.789, "b": 8.419, "c": 8.45}, "sites": [["V", "2a", 0, 0, 0], ["V", "2a", 0, 0, 0.4049], ["V", "4d", 0, 0.2954, 0.7015], ["O", "2b", 0, 0.5, 0.5465], ["O", "2b", 0, 0.5, 0.848], ["O", "4d", 0, 0.1523, 0.1945], ["O", "4d", 0, 0.1556, 0.5311], ["O", "4d", 0, 0.1598, 0.8472]], "relaxed_in": "r²SCAN+U (U = 1 eV on V)", "starting_structure": "a calculated one from the Materials Project"}, "ground_state": {"method": "r²SCAN+U", "program": "dft", "energy_above_hull_meV_per_atom": 29}, "notes_on_the_results": {"notes": ["By their coarse meshes of k-points, the list's energies can be several meV off.", "The runs in the list of orders had another structure, spin state or filling of the orbitals than the ground state, so their energies don't measure the coupling of its spins.", "The crystal's relaxation began in space group I4/mmm with 12 atoms in the primitive cell, and didn't keep that symmetry.", "The crystal lies 29 meV per atom above another structure of this formula, one from our own calculations in space group P2_1/c.", "Another structure of this formula, a measured one (COD 3000344) in space group P2_1/c, lies 20 meV per atom below the crystal.", "Spins are opposed in half of the V1–V3 pairs at 3.07 Å and in none of the V3–V3 pairs at 3.45 Å. The spins form (101) layers 1.0 to 2.4 Å apart, two up and two down. The pairs that O bridges at over 140° are V–O–V at 3.54 Å (168 to 177°), all parallel; and V–O–V at 3.79 Å (152 to 157°), all opposed.", "This is the lowest state found from 14 collinear starts. The list's distances and energies, per magnetic atom, are from rougher runs with fewer k-points, on the structure to which parallel spins first relaxed. With the two compared states relaxed and with the full k-points, this state lies 14.3 meV per magnetic atom below parallel spins. The list leaves out further states, from +97 up. In the list, the state at +5.5 is a metal. The atoms that count as magnetic here are 3/4 of the V.", "Parallel spins gain 37 meV per magnetic atom by a distortion that changes the crystal's symmetry, to which an opposed order led, and the comparison allows for that.", "The electrons with a U may settle in several states, and this is the lowest that a search found in this cell. The orbitals with a U have less symmetry than the starting structure, and the atoms were free to follow."]}}